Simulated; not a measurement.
{"series": "A free film of HfO2 with faces that come from the fluorite cube's {111}, 5 layers of cations thick, at its crystal's own lattice, with 6 × (H2O taken up) on each face of the cell", "what_changes": "the phase and its face", "about": "These values are gathered from the members' own records, and the series may have further members that aren't given here. A pair of members is compared in the methods that have both. The methods disagree on it if two put it in opposite orders, each by more than any stated margin, and it's otherwise too close to tell if one is within that margin. Signs are counted likewise. A percentage is null where the mean size is within the margin. Agreement between methods doesn't show that they're right.", "quantities": [{"quantity": "the mean surface energy of its two faces, against free H2O at 0 K, in J/m²", "methods_and_checks": ["Single points, in VASP unless another code is named, on r²SCAN+rVV10 structures that the learned potential PET-MAD searched, at 0 K with static nuclei. One-shot HSE06 is HSE06's energy and levels on r²SCAN+rVV10's orbitals, without self-consistency. r²SCAN+rVV10's adsorption energies of water, with no vibrations, against 10 heats measured on oxides' powders: 39% off on average (our mark is 25%), and 10 are too large in size; the changes between them are 59% off (mark 50%), and 26 of 33 go the right way. This missed our marks. r²SCAN+rVV10's adsorption energies of water and ammonia, with no vibrations, against 6 from thermal desorption off single faces of TiO2 and MgO: 24% off on average (our mark is 25%), and 5 are too large in size; the changes between them are 40% off (mark 50%), and 6 of 6 go the right way. This met our marks. r²SCAN+rVV10's surface energies with water, against 7 measured on powders: 62% off on average (our mark is 25%), and 0 are too large in size; the changes between them are 92% off (mark 50%), and 13 of 17 go the right way. This missed our marks. A search with twice the effort, from another seed, found a lower form, by over 0.02 J/m², in 3 of 34 films with an ending or moved ions that keep their phase. The largest gain was 0.09 J/m², or 8% of their mean surface energy. The records give the forms so found, but a film with no such start may have missed as much."], "members": [{"member": "monoclinic (P2₁/c), (-111)", "note": "Some of its molecules are on no cation, and its levels depend on how those are turned, so they aren't compared.", "r²SCAN+rVV10": -0.966, "r²SCAN": -0.909, "PBEsol": -1.044, "LDA": -1.61, "one-shot HSE06": -0.682}, {"member": "monoclinic (P2₁/c), (111)", "note": "It lies on another cut of the crystal than the one that breaks the fewest bonds, on which it ended higher or left its phase. Its cut leaves part of a rumpled layer on each face, so each of its layers here joins parts of two. Like films may lie on either cut, and a difference between them can be mainly due to that. The bare film that its change counts from lies on another cut of the crystal, so that change includes rearranging the film from one cut to the other. Some of its molecules are on no cation, and its levels depend on how those are turned, so they aren't compared.", "r²SCAN+rVV10": -0.738, "r²SCAN": -0.7, "PBEsol": -0.795, "LDA": -1.348, "one-shot HSE06": -0.475}, {"member": "polar orthorhombic (Pca2₁), (111)", "note": "Its faces have over 11 μC/cm² of uncancelled charge. Some of its molecules are on no cation, and its levels depend on how those are turned, so they aren't compared."}, {"member": "tetragonal (P4₂/nmc), (101)", "note": "The bare film that its change counts from is only metastable, 0.09 J/m² over one that has left the phase, in r²SCAN+rVV10. Some of its molecules are on no cation, and its levels depend on how those are turned, so they aren't compared.", "r²SCAN+rVV10": -0.862, "r²SCAN": -0.82, "PBEsol": -0.919, "LDA": -1.473, "one-shot HSE06": -0.592}], "agreement": {"margin": 0.02, "all methods": {"on_each_member's_sign": {"agree": 3, "disagree": 0}, "on_each_pair's_order": {"agree": 3, "disagree": 0}}, "r²SCAN against r²SCAN+rVV10": {"on_each_member's_sign": {"agree": 3, "disagree": 0}, "on_each_pair's_order": {"agree": 3, "disagree": 0}, "mean_difference": 0.0457, "mean_absolute_difference_as_percent_of_the_mean_size": 5.3, "mean_absolute_difference_in_changes_between_members_as_percent_of_their_mean_size": 8.3}, "PBEsol against r²SCAN+rVV10": {"on_each_member's_sign": {"agree": 3, "disagree": 0}, "on_each_pair's_order": {"agree": 3, "disagree": 0}, "mean_difference": -0.064, "mean_absolute_difference_as_percent_of_the_mean_size": 7.5, "mean_absolute_difference_in_changes_between_members_as_percent_of_their_mean_size": 9.2}, "LDA against r²SCAN+rVV10": {"on_each_member's_sign": {"agree": 3, "disagree": 0}, "on_each_pair's_order": {"agree": 3, "disagree": 0}, "mean_difference": -0.622, "mean_absolute_difference_as_percent_of_the_mean_size": 72.7, "mean_absolute_difference_in_changes_between_members_as_percent_of_their_mean_size": 14.9}, "one-shot HSE06 against r²SCAN+rVV10": {"on_each_member's_sign": {"agree": 3, "disagree": 0}, "on_each_pair's_order": {"agree": 3, "disagree": 0}, "mean_difference": 0.272, "mean_absolute_difference_as_percent_of_the_mean_size": 31.8, "mean_absolute_difference_in_changes_between_members_as_percent_of_their_mean_size": 9.2}}}, {"quantity": "the film's energy over the compound's usual crystal, against free H2O at 0 K, in meV per cation", "methods_and_checks": ["Single points, in VASP unless another code is named, on r²SCAN+rVV10 structures that the learned potential PET-MAD searched, at 0 K with static nuclei. One-shot HSE06 is HSE06's energy and levels on r²SCAN+rVV10's orbitals, without self-consistency. r²SCAN+rVV10's adsorption energies of water, with no vibrations, against 10 heats measured on oxides' powders: 39% off on average (our mark is 25%), and 10 are too large in size; the changes between them are 59% off (mark 50%), and 26 of 33 go the right way. This missed our marks. r²SCAN+rVV10's adsorption energies of water and ammonia, with no vibrations, against 6 from thermal desorption off single faces of TiO2 and MgO: 24% off on average (our mark is 25%), and 5 are too large in size; the changes between them are 40% off (mark 50%), and 6 of 6 go the right way. This met our marks. r²SCAN+rVV10's surface energies with water, against 7 measured on powders: 62% off on average (our mark is 25%), and 0 are too large in size; the changes between them are 92% off (mark 50%), and 13 of 17 go the right way. This missed our marks. A search with twice the effort, from another seed, found a lower form, by over 0.02 J/m², in 3 of 34 films with an ending or moved ions that keep their phase. The largest gain was 0.09 J/m², or 8% of their mean surface energy. The records give the forms so found, but a film with no such start may have missed as much."], "members": [{"member": "monoclinic (P2₁/c), (-111)", "note": "Some of its molecules are on no cation, and its levels depend on how those are turned, so they aren't compared.", "r²SCAN+rVV10": -262.5, "r²SCAN": -247.1, "PBEsol": -283.8, "LDA": -437.8, "one-shot HSE06": -185.5}, {"member": "monoclinic (P2₁/c), (111)", "note": "It lies on another cut of the crystal than the one that breaks the fewest bonds, on which it ended higher or left its phase. Its cut leaves part of a rumpled layer on each face, so each of its layers here joins parts of two. Like films may lie on either cut, and a difference between them can be mainly due to that. The bare film that its change counts from lies on another cut of the crystal, so that change includes rearranging the film from one cut to the other. Some of its molecules are on no cation, and its levels depend on how those are turned, so they aren't compared.", "r²SCAN+rVV10": -223.7, "r²SCAN": -212.3, "PBEsol": -241.1, "LDA": -408.8, "one-shot HSE06": -144.0}, {"member": "polar orthorhombic (Pca2₁), (111)", "note": "Its faces have over 11 μC/cm² of uncancelled charge. Some of its molecules are on no cation, and its levels depend on how those are turned, so they aren't compared.", "r²SCAN+rVV10": -147.0, "r²SCAN": -118.8, "PBEsol": -152.7, "LDA": -322.1, "one-shot HSE06": -48.0}, {"member": "tetragonal (P4₂/nmc), (101)", "note": "The bare film that its change counts from is only metastable, 0.09 J/m² over one that has left the phase, in r²SCAN+rVV10. Some of its molecules are on no cation, and its levels depend on how those are turned, so they aren't compared.", "r²SCAN+rVV10": -112.8, "r²SCAN": -81.3, "PBEsol": -121.6, "LDA": -296.4, "one-shot HSE06": -9.7}], "agreement": {"margin": 3.0, "all methods": {"on_each_member's_sign": {"agree": 4, "disagree": 0}, "on_each_pair's_order": {"agree": 6, "disagree": 0}}, "r²SCAN against r²SCAN+rVV10": {"on_each_member's_sign": {"agree": 4, "disagree": 0}, "on_each_pair's_order": {"agree": 6, "disagree": 0}, "mean_difference": 21.6, "mean_absolute_difference_as_percent_of_the_mean_size": 11.6, "mean_absolute_difference_in_changes_between_members_as_percent_of_their_mean_size": 13.9}, "PBEsol against r²SCAN+rVV10": {"on_each_member's_sign": {"agree": 4, "disagree": 0}, "on_each_pair's_order": {"agree": 6, "disagree": 0}, "mean_difference": -13.3, "mean_absolute_difference_as_percent_of_the_mean_size": 7.1, "mean_absolute_difference_in_changes_between_members_as_percent_of_their_mean_size": 10.5}, "LDA against r²SCAN+rVV10": {"on_each_member's_sign": {"agree": 4, "disagree": 0}, "on_each_pair's_order": {"agree": 6, "disagree": 0}, "mean_difference": -180.0, "mean_absolute_difference_as_percent_of_the_mean_size": 96.4, "mean_absolute_difference_in_changes_between_members_as_percent_of_their_mean_size": 7.3}, "one-shot HSE06 against r²SCAN+rVV10": {"on_each_member's_sign": {"agree": 4, "disagree": 0}, "on_each_pair's_order": {"agree": 6, "disagree": 0}, "mean_difference": 89.7, "mean_absolute_difference_as_percent_of_the_mean_size": 48.1, "mean_absolute_difference_in_changes_between_members_as_percent_of_their_mean_size": 18.6}}}, {"quantity": "the energy of the change from the bare film, against free H2O at 0 K, in eV for each (H2O taken up)", "methods_and_checks": ["Single points, in VASP unless another code is named, on r²SCAN+rVV10 structures that the learned potential PET-MAD searched, at 0 K with static nuclei. One-shot HSE06 is HSE06's energy and levels on r²SCAN+rVV10's orbitals, without self-consistency. r²SCAN+rVV10's adsorption energies of water, with no vibrations, against 10 heats measured on oxides' powders: 39% off on average (our mark is 25%), and 10 are too large in size; the changes between them are 59% off (mark 50%), and 26 of 33 go the right way. This missed our marks. r²SCAN+rVV10's adsorption energies of water and ammonia, with no vibrations, against 6 from thermal desorption off single faces of TiO2 and MgO: 24% off on average (our mark is 25%), and 5 are too large in size; the changes between them are 40% off (mark 50%), and 6 of 6 go the right way. This met our marks. r²SCAN+rVV10's surface energies with water, against 7 measured on powders: 62% off on average (our mark is 25%), and 0 are too large in size; the changes between them are 92% off (mark 50%), and 13 of 17 go the right way. This missed our marks. A search with twice the effort, from another seed, found a lower form, by over 0.02 J/m², in 3 of 34 films with an ending or moved ions that keep their phase. The largest gain was 0.09 J/m², or 8% of their mean surface energy. The records give the forms so found, but a film with no such start may have missed as much."], "members": [{"member": "monoclinic (P2₁/c), (-111)", "note": "Some of its molecules are on no cation, and its levels depend on how those are turned, so they aren't compared.", "r²SCAN+rVV10": -1.119, "r²SCAN": -0.984, "PBEsol": -1.007, "LDA": -1.362, "one-shot HSE06": -0.821}, {"member": "monoclinic (P2₁/c), (111)", "note": "It lies on another cut of the crystal than the one that breaks the fewest bonds, on which it ended higher or left its phase. Its cut leaves part of a rumpled layer on each face, so each of its layers here joins parts of two. Like films may lie on either cut, and a difference between them can be mainly due to that. The bare film that its change counts from lies on another cut of the crystal, so that change includes rearranging the film from one cut to the other. Some of its molecules are on no cation, and its levels depend on how those are turned, so they aren't compared.", "r²SCAN+rVV10": -1.247, "r²SCAN": -1.106, "PBEsol": -1.11, "LDA": -1.512, "one-shot HSE06": -0.923}, {"member": "polar orthorhombic (Pca2₁), (111)", "note": "Its faces have over 11 μC/cm² of uncancelled charge. Some of its molecules are on no cation, and its levels depend on how those are turned, so they aren't compared.", "r²SCAN+rVV10": -1.143, "r²SCAN": -1.002, "PBEsol": -1.019, "LDA": -1.398, "one-shot HSE06": -0.834}, {"member": "tetragonal (P4₂/nmc), (101)", "note": "The bare film that its change counts from is only metastable, 0.09 J/m² over one that has left the phase, in r²SCAN+rVV10. Some of its molecules are on no cation, and its levels depend on how those are turned, so they aren't compared.", "r²SCAN+rVV10": -1.125, "r²SCAN": -0.993, "PBEsol": -1.005, "LDA": -1.372, "one-shot HSE06": -0.835}], "agreement": {"margin": 0.03, "all methods": {"on_each_member's_sign": {"agree": 4, "disagree": 0}, "on_each_pair's_order": {"agree": 3, "disagree": 0, "too_close_to_tell": 3}}, "r²SCAN against r²SCAN+rVV10": {"on_each_member's_sign": {"agree": 4, "disagree": 0}, "on_each_pair's_order": {"agree": 3, "disagree": 0, "too_close_to_tell": 3}, "mean_difference": 0.137, "mean_absolute_difference_as_percent_of_the_mean_size": 11.8, "mean_absolute_difference_in_changes_between_members_as_percent_of_their_mean_size": 8.2}, "PBEsol against r²SCAN+rVV10": {"on_each_member's_sign": {"agree": 4, "disagree": 0}, "on_each_pair's_order": {"agree": 3, "disagree": 0, "too_close_to_tell": 3}, "mean_difference": 0.123, "mean_absolute_difference_as_percent_of_the_mean_size": 10.6, "mean_absolute_difference_in_changes_between_members_as_percent_of_their_mean_size": 19.7}, "LDA against r²SCAN+rVV10": {"on_each_member's_sign": {"agree": 4, "disagree": 0}, "on_each_pair's_order": {"agree": 3, "disagree": 0, "too_close_to_tell": 3}, "mean_difference": -0.253, "mean_absolute_difference_as_percent_of_the_mean_size": 21.8, "mean_absolute_difference_in_changes_between_members_as_percent_of_their_mean_size": 18.4}, "one-shot HSE06 against r²SCAN+rVV10": {"on_each_member's_sign": {"agree": 4, "disagree": 0}, "on_each_pair's_order": {"agree": 3, "disagree": 0, "too_close_to_tell": 3}, "mean_difference": 0.305, "mean_absolute_difference_as_percent_of_the_mean_size": 26.3, "mean_absolute_difference_in_changes_between_members_as_percent_of_their_mean_size": 28.1}}}, {"quantity": "the mean surface stress, in N/m", "methods_and_checks": ["Single points, in VASP unless another code is named, on r²SCAN+rVV10 structures that the learned potential PET-MAD searched, at 0 K with static nuclei. One-shot HSE06 is HSE06's energy and levels on r²SCAN+rVV10's orbitals, without self-consistency. It hasn't been checked against measurements. A search with twice the effort, from another seed, found a lower form, by over 0.02 J/m², in 3 of 34 films with an ending or moved ions that keep their phase. The largest gain was 0.09 J/m², or 8% of their mean surface energy. The records give the forms so found, but a film with no such start may have missed as much."], "members": [{"member": "monoclinic (P2₁/c), (-111)", "note": "Some of its molecules are on no cation, and its levels depend on how those are turned, so they aren't compared.", "r²SCAN+rVV10": 1.34}, {"member": "monoclinic (P2₁/c), (111)", "note": "It lies on another cut of the crystal than the one that breaks the fewest bonds, on which it ended higher or left its phase. Its cut leaves part of a rumpled layer on each face, so each of its layers here joins parts of two. Like films may lie on either cut, and a difference between them can be mainly due to that. The bare film that its change counts from lies on another cut of the crystal, so that change includes rearranging the film from one cut to the other. Some of its molecules are on no cation, and its levels depend on how those are turned, so they aren't compared.", "r²SCAN+rVV10": -0.66}, {"member": "polar orthorhombic (Pca2₁), (111)", "note": "Its faces have over 11 μC/cm² of uncancelled charge. Some of its molecules are on no cation, and its levels depend on how those are turned, so they aren't compared."}, {"member": "tetragonal (P4₂/nmc), (101)", "note": "The bare film that its change counts from is only metastable, 0.09 J/m² over one that has left the phase, in r²SCAN+rVV10. Some of its molecules are on no cation, and its levels depend on how those are turned, so they aren't compared.", "r²SCAN+rVV10": 0.23}]}]}